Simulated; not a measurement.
{"formula": "MgCo4O8", "space_group": "C2/m", "property": "effective masses", "method": {"name": "r²SCAN+U without spin–orbit coupling or phonons, as the bare bands' conductivity masses, averaged over each edge's carriers at 300 K", "program": "The DFT code and BoltzTraP2 26.3.1"}, "notes": ["A carrier's mass is the harmonic mean over directions.", "The distance to the next band is the least at one k-point, among the states within 0.1 eV of the edge.", "The moments are held in their order, which a real crystal may have lost at 300 K. Another order, even of nearly the same energy, can halve or double a heavy mass.", "These masses can depend strongly on the U, and with the same U two codes differed by a quarter in one of our tests. Real carriers in such a crystal may hop as small polarons, which are left out.", "The remaining notes are on the crystal's structure and ground state.", "In our tests on oxides, the gap in r²SCAN with a U missed measured ones by 0.5 eV on average, and was about as often too wide as too narrow.", "r²SCAN+U can choose the wrong magnetic order, or give one to a crystal that really has none.", "With a U, an order of the d orbitals can distort a crystal far more than it really does."], "caution": "Some of these results are doubtful; see the notes after them.", "structure": {"cell": {"a": 9.672, "b": 5.593, "c": 5.794, "beta": 123.2}, "sites": [["Mg", "2a", 0, 0, 0], ["Co", "2c", 0, 0, 0.5], ["Co", "2d", 0, 0.5, 0.5], ["Co", "4f", 0.25, 0.25, 0.5], ["O", "4i", 0.2331, 0, 0.6928], ["O", "4i", 0.2616, 0, 0.2931], ["O", "8j", 0.0201, 0.2455, 0.295]], "relaxed_in": "r²SCAN+U (U = 2.3 eV on Co)", "starting_structure": "a calculated one from the Alexandria database"}, "values": {"electron_mass_mₑ": 8.9, "electron_masses_by_direction_mₑ": {"along b": 5.2, "at 7° from a": 9.9, "at 7° from the normal to the ab plane": 23}, "electron_density_of_states_mass_mₑ": 7.4, "effective_density_of_conduction_states_at_300_K_per_cm3": 5.1e+20, "distance_to_the_next_conduction_band_of_its_spin_eV": 0.0, "hole_mass_mₑ": 2.7, "hole_masses_by_direction_mₑ": {"at 13° from the normal to the bc plane": 1.7, "at 13° from c": 3.4, "along b": 5.0}, "hole_density_of_states_mass_mₑ": 2.8, "effective_density_of_valence_states_at_300_K_per_cm3": 1.1e+20, "distance_to_the_next_valence_band_of_its_spin_eV": 0.07}, "ground_state": {"method": "r²SCAN+U", "program": "dft", "energy_above_hull_meV_per_atom": 97, "magnetic_order": "antiferromagnetic"}, "notes_on_the_results": {"notes": ["The gap of these bands, 1.39 eV, is well under HSE06's, 2.36, but HSE06 can overstate the gaps of such compounds, so either may be the nearer.", "The magnetic cell is twice as large as the crystal's primitive cell. That folds the bands, so the next band can be the same one, brought from another wavevector.", "The remaining notes are on the crystal's structure and ground state.", "The crystal's structure is within 0.1 Å of space group R-3m.", "The crystal's relaxation began in space group R-3m with 13 atoms in the primitive cell, and didn't keep that symmetry."], "on_the_method": {"known_error": "We have no test on magnets or on bands as narrow as its electrons', whose masses depend strongly on the functional and the U, and whose real carriers often hop as small polarons."}}, "run_times": {"this_property": ["r²SCAN+U single point with band energies, 5 runs (26 atoms, 180 k-points, spin-polarised): from 4.0 min (bands at 114 k-points) to 5.1 min (bands at 320 k-points) on 16 vCPUs, summing to 22 min.", "BoltzTraP2, band interpolation and Boltzmann transport (26 atoms, 20 bands, 504 irreducible k-points): 13 s on 4 vCPUs (AMD EPYC).", "Together these used 5.8 vCPU-hours."]}}